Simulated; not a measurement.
{"formula": "Tb2Se3", "space_group": "Pnma", "property": "electronic permittivity and Born charges", "method": {"name": "HSE06 perturbation theory, with the ions held, on the structure from r²SCAN", "program": "our DFT code", "known_error": "In our tests of HSE06 on 19 crystals without moments, the electronic permittivity was typically 2% from the measured one, and at worst 35% too low, but no tested crystal had 4f in the core."}, "notes": ["The indices and the reflectance, at normal incidence, hold well below the gap and above the vibrations, and the polarisability is by Clausius and Mossotti's relation. A single permittivity is a mean over directions, and the single index and the reflectance follow from the mean electronic permittivity. The principal indices are listed lowest first, and the birefringence is their spread.", "Tensors have x along a and y in the plane of a and b, and a Born tensor is that of the atom at its site's listed position, with a row for each direction of the field. An element's sites are numbered in the structure's order.", "The structure's stability wasn't tested in HSE06.", "The remaining notes are on the crystal's structure and ground state.", "A real form can lie above another if it is made at high pressure or temperature. DFT can also misrank two forms, as r²SCAN puts rutile above anatase, and hcp Co above bcc.", "Tb is calculated as trivalent, with its 4f electrons held in the core, so their moment and levels are left out. Its PAW file is pslibrary's, regenerated with an added f projector that was set by agreement with VASP."], "caution": "Some of these results are doubtful; see the notes after them.", "values": {"electronic_permittivity": 8.08, "refractive_index": 2.84, "principal_refractive_indices": [2.796, 2.838, 2.895], "birefringence": 0.099, "reflectance_below_the_gap": 0.23, "electronic_polarisability_Å3_per_formula_unit": 20.7, "electronic_permittivity_tensor": [[8.05, 0, 0], [0, 7.82, 0], [0, 0, 8.38]], "born_charges_e": [{"site": "Tb1", "mean": 3.95, "tensor": [[4.25, 0, 0.19], [0, 3.59, 0], [-0.35, 0, 4.0]]}, {"site": "Tb2", "mean": 3.85, "tensor": [[3.55, 0, 0.01], [0, 4.25, 0], [-0.22, 0, 3.74]]}, {"site": "Se1", "mean": -2.51, "tensor": [[-2.48, 0, -0.47], [0, -2.8, 0], [-0.5, 0, -2.25]]}, {"site": "Se2", "mean": -2.67, "tensor": [[-3.13, 0, -0.02], [0, -2.08, 0], [-0.03, 0, -2.81]]}, {"site": "Se3", "mean": -2.62, "tensor": [[-2.2, 0, 0.61], [0, -2.97, 0], [0.29, 0, -2.68]]}]}, "structure": {"cell": {"a": 11.151, "b": 4.032, "c": 11.003}, "sites": [["Tb", "4c", 0.0126, 0.25, 0.1871], ["Tb", "4c", 0.1931, 0.25, 0.5023], ["Se", "4c", 0.1188, 0.25, 0.944], ["Se", "4c", 0.2738, 0.25, 0.1953], ["Se", "4c", 0.4547, 0.25, 0.8739]], "relaxed_in": "r²SCAN", "starting_structure": "a calculated one from the Materials Project"}, "ground_state": {"method": "r²SCAN", "program": "our DFT code", "energy_above_hull_meV_per_atom": 13, "magnetic_order_without_4f_moments": "none"}, "notes_on_the_results": {"notes": ["The field's k-mesh was a little too coarse. So HSE06's response is corrected by two thirds of the change that r²SCAN shows from that mesh to a converged one, since HSE06's electronic permittivity changed by about that share in our tests. Uncorrected, the mean electronic permittivity is 7.86.", "Where the gap without exact exchange is narrow or closed, as it is here, HSE06's electronic permittivity can be far off.", "The remaining notes are on the crystal's structure and ground state.", "The crystal lies 13 meV per atom above another structure of this formula, one built by analogy with a form of Y₂Se₃, in space group Fddd.", "At its size, the gap in r²SCAN is typically 20 to 40% too narrow, by our tests, and can be under half the real one."]}, "run_times": {"this_property": ["Our DFT code, HSE06 single point (20 atoms, 20 k-points): 3.0 min on 16 vCPUs (Intel Xeon).", "Our DFT code, HSE06 DFPT permittivity and Born charges with their ground state (20 atoms, 20 k-points): 36 min on 32 vCPUs (Intel Xeon).", "Our DFT code, r²SCAN DFPT permittivity and Born charges with their ground state, 2 runs (20 atoms): 3.3 min (20 k-points) and 14 min (90 k-points, 432-point k-mesh for the field's response in a reduced basis) on 16 vCPUs (Intel Xeon).", "Together these used 24 vCPU-hours."]}}